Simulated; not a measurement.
{"title": "The resistivity that dilute Zn adds to W", "method": "Plane-wave PAW DFT in our DFT code, at 570 eV with a Fermi–Dirac smearing of 0.1 eV. In a small cell of 64 sites, r²SCAN relaxed each defect from one or more shaken starts with no symmetry, and the lowest end was searched for lower electronic and magnetic states in each functional but LAK, which is run without spin, and only where r²SCAN finds no moment. A moment that gains under 0.01 eV is dropped. That form, and up to two within 0.2 eV of it, were then relaxed with their symmetry held in a large cell of 216 sites at the crystal's own lattice, which chose between them. The resistivity is that of a lone defect in the infinite metal, to all orders in the large cell's self-consistent potential (on 4×4×4 k-points), and is averaged over its equivalent sites and orientations. One at.% is one defect for each 100 of the crystal's atoms. PBEsol, RPBE and LAK take the same structure, scaled to their own volume of the crystal. It's the cold, dilute limit, with no phonons, clusters or Kondo effect, and with no spin–orbit coupling unless that is named.", "our tests": "In our r²SCAN tests on about ten symmetric defects in six good metals, a denser mesh or a smearing of 0.04 eV changed the resistivity by at most 2%, and a cell of half the size by at most 4% (or 5% for one very weak scatterer). On 28 impurities' places, about twice as many fresh starts of the same kinds found nothing lower by more than about 0.01 eV, but other kinds of start often did. The functionals' spread is no bound on the error. Where H, B, C, N, O, F, P, S, Cl or Ar stands for a host atom, it was also searched from farther off that site. That found a lower form or pair at about one site in five, as their records say. Other guests had that search only in a few roomy hosts. About 600 of the searched sites also had a wider search in VASP, which led to a still lower form or pair at about 4% of them, so some of the rest probably have one too.", "lab check": "This method passed its lab check on elemental metals. The main method differed from the measured residual resistivities of 67 solutes and vacancies, in 12 elemental metals, by 30% on average, where our limit for passing is 35%. The 6 vacancies were off by a factor of 1.6 on average (5 too high), and the 12 solutes in cobalt by a factor of 1.6 on average (11 too low). The worst was a magnetic solute, too low by a factor of 4.9 in r²SCAN, but within a quarter in three other functionals. The main method differed from 6 less certain values, among them Ru's only two, by a factor of 2.3 on average. We found no measurement for Rh, Ir or a compound.", "host": {"formula": "W", "structure": "bcc", "space group": "Im-3m (229)", "a, b and c in r²SCAN, Å": [3.169, 3.169, 3.169]}, "defects": [{"defect": "Zn on the W site", "the added resistivity in the dilute limit, in µΩ·cm per at.%, as a mean over directions": {"r²SCAN": 8.59, "PBEsol": 7.13, "RPBE": 7.9, "LAK": 14.6}, "the methods' range, as % of their mean": 78, "that resistivity from the small cell, in r²SCAN": {"relaxed": 8.71, "with the host's atoms left on their sites": 8.77, "relaxed, with spin–orbit coupling": 11.8}, "the relaxed defect, in r²SCAN": {"nearest atoms' distances from it, Å (and those of their sites in the perfect crystal)": ["8 W at 2.77 (2.74)", "6 W at 3.13 (3.17)"], "largest move of a host atom, Å": 0.04, "swelling of the crystal at a fixed number of sites, Å³, from the stress": -1.8, "Bader charge, e": 0.01}, "search": {"starts": 1}, "doubts": ["Some of these results are doubtful; see the notes after them."], "notes_on_the_results": {"doubts": ["Spin–orbit coupling, which these values lack, raises the small cell's by 35%."]}}], "series": ["The resistivity of Zn in place of an atom in conductors for wiring", "The resistivity of foreign atoms on the W site of W"], "structures, in r²SCAN": {"crystal": {"primitive vectors, Å": [[-1.5845, 1.5845, 1.5845], [1.5845, -1.5845, 1.5845], [1.5845, 1.5845, -1.5845]], "atoms, Å": ["W 0 0 0"], "supercell, in primitive vectors": [[6, 0, 0], [0, 6, 0], [0, 0, 6]]}, "Zn on the W site": {"place in the crystal, Å": [0.0, 0.0, 0.0], "nearest atoms, from there": ["Zn 0 0 0", "W 1.598 1.598 -1.598", "W -1.598 -1.598 1.598", "W 1.598 -1.598 1.598", "W -1.598 1.598 -1.598", "W -1.598 1.598 1.598", "W 1.598 1.598 1.598", "W 1.598 -1.598 -1.598", "W -1.598 -1.598 -1.598", "W 3.13 0 0", "W -3.13 0 0", "W 0 3.13 0", "W 0 0 3.13", "W 0 -3.13 0", "W 0 0 -3.13", "W 0 -3.17 3.17", "W 0 3.17 -3.17", "W -3.17 0 3.17", "W 3.17 3.17 0", "W 3.17 0 3.17", "W -3.17 3.17 0", "W 0 3.17 3.17", "W 0 -3.17 -3.17", "W 3.17 0 -3.17", "W 3.17 -3.17 0", "W -3.17 0 -3.17", "W -3.17 -3.17 0"]}}, "run_times": ["r²SCAN relaxation of the perfect crystal in our DFT code (1 atoms): 5 s on 8 vCPUs (AMD EPYC).", "r²SCAN relaxations from several starts, without symmetry, in our DFT code (64 atoms): 707 s on 16 vCPUs (AMD EPYC).", "r²SCAN search for lower electronic states in our DFT code (64 atoms): 547 s on 16 vCPUs (AMD EPYC).", "PBEsol stresses of the perfect crystal, for its volume, in our DFT code (1 atoms): 7 s on 8 vCPUs (AMD EPYC).", "PBEsol search for lower electronic states in our DFT code (64 atoms): 179 s on 16 vCPUs (AMD EPYC).", "RPBE stresses of the perfect crystal, for its volume, in our DFT code (1 atoms): 7 s on 8 vCPUs (AMD EPYC).", "RPBE search for lower electronic states in our DFT code (64 atoms): 143 s on 16 vCPUs (AMD EPYC).", "r²SCAN relaxation in our DFT code (216 atoms): 228 s on 16 vCPUs (Intel Xeon 6975P-C).", "r²SCAN residual resistivity in our DFT code, 3 runs (64 to 216 atoms): 69 to 746 s each on 16 vCPUs (AMD EPYC 9755, Intel Xeon 6975P-C).", "PBEsol residual resistivity in our DFT code (216 atoms): 581 s on 16 vCPUs (AMD EPYC 9755).", "RPBE residual resistivity in our DFT code (216 atoms): 303 s on 16 vCPUs (AMD EPYC 9R45).", "LAK stresses of the perfect crystal, for its volume, in our DFT code (1 atoms): 7 s on 8 vCPUs (AMD EPYC).", "LAK residual resistivity in our DFT code (216 atoms): 529 s on 16 vCPUs (Intel Xeon 6975P-C).", "r²SCAN+SOC residual resistivity in our DFT code (64 atoms): 452 s on 16 vCPUs (Intel Xeon 6975P-C).", "r²SCAN single point on the perfect supercell in our DFT code, 2 runs (64 to 216 atoms): 17 to 57 s each on 16 vCPUs (AMD EPYC).", "PBEsol single point on the perfect supercell in our DFT code (216 atoms): 54 s on 16 vCPUs (AMD EPYC).", "RPBE single point on the perfect supercell in our DFT code (216 atoms): 72 s on 16 vCPUs (AMD EPYC).", "r²SCAN stresses of the perfect crystal, for its volume, in our DFT code (1 atoms): 6 s on 8 vCPUs (AMD EPYC)."]}